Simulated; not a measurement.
{"formula": "YScO2(O2)", "space_group": "Cm", "property": "refractive index and optical absorption", "method": {"name": "r²SCAN by independent particles, moved to HSE06's gap, without excitons, local fields, phonons or spin–orbit coupling", "program": "dft", "known_error": "In our tests on 54 crystals with direct gaps over 1.2 eV, it missed the refractive index measured below the gap by 3% on average, while Abbe numbers were about a quarter too high, and absorption near the edge was often only half the measured."}, "notes": ["Local fields, which are strong in a molecule or a molecular ion, would lower the index most along its bonds, and can halve the birefringence.", "Coordinates of k are in the reciprocal axes of the conventional cell.", "The remaining notes are on the crystal's structure and ground state.", "The gap in r²SCAN is typically 20 to 30% too narrow, by our tests."], "structure": {"cell": {"a": 6.687, "b": 3.558, "c": 5.945, "beta": 96.06}, "sites": [["Y", "2a", 0, 0, 0], ["Sc", "2a", 0.3608, 0, 0.4551], ["O", "2a", 0.038, 0, 0.3874], ["O", "2a", 0.3278, 0, 0.0969], ["O", "2a", 0.5855, 0, 0.7637], ["O", "2a", 0.7762, 0, 0.6639]], "relaxed_in": "r²SCAN", "starting_structure": "a calculated one from the Alexandria database"}, "values": {"refractive_index_at_long_wavelengths": 1.96, "electronic_permittivity": 3.83, "refractive_index_at_589_nm": 1.99, "refractive_index_at_589_nm_by_polarisation": {"along b": 1.93, "at 29° from c": 1.93, "at 23° from a": 2.1}, "birefringence_at_long_wavelengths": 0.157, "birefringence_at_589_nm": 0.167, "abbe_number": 44, "onset_of_direct_absorption_at_1_per_μm_eV": 5.66, "onset_above_band_gap_eV": 0.21, "onset_of_direct_absorption_at_10_per_μm_eV": 6.1, "direct_absorption_at_589_nm_per_μm": 0, "efficiency_of_an_ideal_solar_cell_0.5_μm_thick_by_direct_absorption_percent": 0.0}, "ground_state": {"method": "r²SCAN", "program": "dft", "energy_above_hull_meV_per_atom": 76, "magnetic_order": "none"}, "notes_on_the_results": {"notes": ["Every transition is moved up by 1.46 eV, which makes the least direct gap 5.62 eV, as in HSE06. The band gap in HSE06 is 5.45 eV, and without phonons nothing is absorbed between the two.", "The transition across r²SCAN's least direct gap, at a point near k = (0.97, 0, 0.15), is weak: its Kane energy 2|p|²/m is 0.10 eV, as a mean over polarisations. The first transition at that point whose mean Kane energy is 1 eV or more lies 1.84 eV higher.", "Some polarisation reaches 1 per μm at 5.62 eV, and at 5.77 eV all of them do, a spread of 0.15 eV. The first polarisation lies at 9° from c and the last at 40° from a, 65° apart.", "Up to 13 eV, the mean ε₂, smoothed, has 5 peaks, of which the lowest in energy and the most prominent are 5.2 at 8.4 eV, 6.0 at 9.0 eV, 5.2 at 11.5 eV and 5.5 at 12.2 eV.", "The onsets share the error of HSE06's gap. In our tests on crystals other than halides to which it gave 4 to 6 eV, HSE06 missed 14 measured band gaps by 0.4 eV on average, nearly always too narrow, and 28 edges of absorption by as much, either way."]}, "run_times": {"this_property": ["HSE06 single point with band energies (6 atoms, 100 k-points, bands at 6 k-points): 10 s on 16 vCPUs (AMD EPYC).", "r²SCAN single point with independent-particle optics, 2 runs (6 atoms, 240 k-points): 13 s (1 k-point for the optics, 21 empty bands) and 74 s (27 empty bands) on 4 vCPUs (AMD EPYC).", "Together these used 8.5 vCPU-minutes."]}}